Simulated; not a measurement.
{"formula": "PdTe2", "space_group": "Cmce", "property": "band gap", "method": {"name": "HSE06, without phonons or spin–orbit coupling, but for the values that name the coupling", "program": "dft", "known_error": "In our tests HSE06 closed several narrow gaps, of up to 0.3 eV, and an optical one of 0.75 eV. A zero can also be false where the real crystal has a lower symmetry."}, "notes": ["The calculation keeps the crystal's symmetry, so it could miss a gap that needs orbitals or charges to order, or atoms to pair."], "values": {"band_gap_eV": 0.0, "band_gap_with_spin_orbit_eV": 0.0}, "measured": ["Measured on PdTe2 (C6, P-3m1): band gap 0 eV (a metal, no gap).", "Measured on Te2Pd (P-3m1): band gap 0 eV (a metal, no gap)."], "structure": {"cell": {"a": 4.021, "b": 6.96, "c": 11.028}, "sites": [["Pd", "4a", 0, 0, 0], ["Te", "8f", 0, 0.1714, 0.3744]], "relaxed_in": "r²SCAN+rVV10", "starting_structure": "a calculated one from the Alexandria database"}, "ground_state": {"method": "r²SCAN+rVV10", "program": "dft", "energy_above_hull_meV_per_atom": 37, "band_gap_eV": 0.0, "band_gap_with_spin_orbit_eV": 0.0, "magnetic_order": "none"}, "notes_on_the_results": {"notes": ["When HSE06 is made self-consistent with spin–orbit coupling, there is still no gap.", "The remaining notes are on the crystal's structure and ground state.", "The crystal lies 37 meV per atom above another structure of this formula, a measured one (COD 2004955) in space group P-3m1."]}, "run_times": {"this_property": ["HSE06 single point with band energies (6 atoms, 96 k-points, bands at 9 k-points): 18 s on 16 vCPUs (AMD EPYC).", "HSE06 single point (6 atoms, 96 k-points): 15 s on 16 vCPUs (AMD EPYC).", "r²SCAN+SOC single point with band energies (6 atoms, 192 k-points, with a search for the band edges over many further k-points): 10 s on 16 vCPUs (AMD EPYC).", "HSE06+SOC single point with band energies (6 atoms, 96 k-points, bands at 4 k-points): 1.7 min on 16 vCPUs (AMD EPYC).", "r²SCAN single point, 2 runs (6 atoms): 7 s (72 k-points) and 17 s (576 k-points) on 4 vCPUs (AMD EPYC).", "r²SCAN single point with band energies (6 atoms, 300 k-points, bands at 260 k-points): 10 s on 16 vCPUs (AMD EPYC).", "Together these used 43 vCPU-minutes."]}}